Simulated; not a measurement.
{"formula": "Ca2SiO4", "space_group": "I4/mmm", "property": "point defect", "of": {"defect": "interstitial H"}, "method": {"name": "HSE06 supercell at one k-point, with the atoms held where r²SCAN left them after a search in PBEsol, and corrected for its size", "program": "VASP 6.6.1, with our DFT code for the band gap and the permittivities, and pydefect 0.10.1 for the correction", "known_error": "Hydrogen's levels were 0.09 eV from measured ones on average in eight semiconductors, though in wide gaps it came out deep where a shallow state is also seen."}, "notes": ["Charges from +1 to −1 were calculated, in a supercell of 63 atoms whose images lie 9.5 Å apart. There, at one mean-value k-point, away from Γ, VASP relaxed twelve defect structures with PBEsol, and then, with r²SCAN, the best at each charge that the defect held. A relaxation stops, often at its first step in the second functional, once it is predicted to gain under 4 meV more in the first or 8 meV in the second, and that gain is counted. One that runs out of steps may have up to 50 meV left. The size correction (after Kumagai and Oba) uses a static permittivity of 11.7 to 16.3 by axis.", "Only its likeliest places were calculated, so a lower one may have been missed. Only the nearest neighbours are listed, so longer bonds may be left out.", "The remaining notes are on the crystal's structure and ground state.", "The gap in r²SCAN is typically 20 to 30% too narrow, by our tests."], "caution": "Some of these results are doubtful; see the notes after them.", "structure": {"cell": {"a": 3.567, "c": 11.637}, "sites": [["Ca", "4e", 0, 0, 0.3538], ["Si", "2a", 0, 0, 0], ["O", "4c", 0, 0.5, 0], ["O", "4e", 0, 0, 0.1553]], "relaxed_in": "r²SCAN", "starting_structure": "a calculated one from the Materials Project"}, "values": {"host_band_gap_eV": 6.13, "stable_charges": [1, -1], "transition_levels": [{"charges": "+1/-1", "above_valence_band_eV": 3.51, "below_conduction_band_eV": 2.62}]}, "ground_state": {"method": "r²SCAN", "program": "our DFT code", "energy_above_hull_meV_per_atom": 153, "magnetic_order": "none"}, "notes_on_the_results": {"notes": ["VASP then ran HSE06 on three of the defect's structures and on the perfect cell, with the atoms held. Those are the states that were stable in r²SCAN or might become so, and the hybrid hasn't tested any other charge. The valence-band top is the perfect cell's highest level, moved by r²SCAN's step from its k-point to the true top, and the gap of 6.1 eV is HSE06's by our DFT code.", "As the Fermi level rises through the gap, the defect's charge goes from +1 to −1. (+1/−1) lies 3.51 eV above the valence-band top and 2.62 eV below the conduction-band bottom. It takes more than one electron at once (negative U), and there the charge 0 lies 0.96 eV higher.", "Counting from the valence-band top, the study from r²SCAN's energies, in the same gap, has (+1/−1) at 3.46 eV.", "At a charge of +1, it has 1 O at 0.97 Å. At a charge of −1, it has 4 Ca at 2.08 Å and 4 O at 2.32 Å.", "HSE06 often makes so wide a gap too narrow, by a few tenths of an eV or, in the widest, by over 2 eV, so levels may lie further from one edge or both than is given, and one just inside the true gap may be missed.", "The remaining notes are on the crystal's structure and ground state.", "The crystal lies 153 meV per atom above another structure of this formula, a measured one (COD 9014595) in space group Pnma."]}, "run_times": {"this_property": ["Our DFT code, r²SCAN single point (7 atoms, 147 k-points): 5 s on 4 vCPUs (AMD EPYC).", "Our DFT code, HSE06 single point with band energies (7 atoms, 64 k-points, bands at 2 k-points): 86 s on 16 vCPUs (AMD EPYC).", "Our DFT code, r²SCAN single point with band energies (7 atoms, 243 k-points, bands at 4 k-points): 5 s on 4 vCPUs (AMD EPYC).", "Our DFT code, r²SCAN DFPT Γ-point phonons, permittivity and Born charges with their ground state (7 atoms, 147 k-points, further k-points of its own for the field's response): 17 s on 4 vCPUs (AMD EPYC).", "pydefect, finite-size charge corrections, 14 runs: 2 to 3 s each on 4 vCPUs, summing to 30 s.", "Its runs, timed or not, include those on the perfect crystal, and the semilocal search for the defect's structures."]}}